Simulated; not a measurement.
{"formula": "BaZnMnSe3", "space_group": "Cmcm", "property": "Bader charges", "method": {"name": "r²SCAN+rVV10, with Bader's analysis of the density", "program": "our DFT code", "known_error": "In our tests on over 100 crystals, our DFT code's and VASP's mean charges of an element differed by 0.01 e in the median, and by about 0.3 e at most, in perchlorates, where our DFT code's match a calculation with all the electrons."}, "notes": ["Sites are numbered by element in the order of the structure's list, and are given only where an element's atoms differ by 0.05 e or more.", "A Bader charge is not an oxidation state: in a salt it's usually smaller, and in an alloy it also counts how the atoms share the space.", "Our own script averages the atoms' charges, and gives any maximum of the density on a bond between two like atoms of a non-metal or metalloid to those atoms.", "The remaining notes are on the crystal's structure and ground state.", "Without a U, the gap in r²SCAN+rVV10 of a compound with moments on an open d shell can be several times too narrow.", "r²SCAN+rVV10 can choose the wrong magnetic order, or give one to a crystal that really has none."], "values": {"mean_charges_e": {"Ba": 1.45, "Zn": 0.76, "Mn": 1.2, "Se": -1.14}, "charges_of_unlike_sites_e": {"Se1": -1.1, "Se2": -1.15}, "mean_basin_volumes_Å3": {"Ba": 26.6, "Zn": 13.0, "Mn": 12.9, "Se": 31.7}}, "structure": {"cell": {"a": 4.112, "b": 13.949, "c": 10.289}, "sites": [["Ba", "4c", 0, 0.2488, 0.25], ["Zn", "4c", 0, 0.5322, 0.25], ["Mn", "4a", 0, 0, 0], ["Se", "4c", 0, 0.9322, 0.25], ["Se", "8f", 0, 0.371, 0.5547]], "relaxed_in": "r²SCAN+rVV10", "starting_structure": "a calculated one from the Open Quantum Materials Database"}, "ground_state": {"method": "r²SCAN+rVV10", "program": "our DFT code", "energy_above_hull_meV_per_atom": 48, "magnetic_order": "antiferromagnetic"}, "run_times": {"this_property": ["Our DFT code, r²SCAN+rVV10 single point with Bader charges (24 atoms, 72 k-points, spin-polarised): 65 s on 16 vCPUs (AMD EPYC)."]}}